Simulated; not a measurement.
{"formula": "CaMn(SeO4)2", "space_group": "I-4m2", "property": "effective masses", "method": {"name": "r²SCAN+U without spin–orbit coupling or phonons, as the bare bands' conductivity masses, averaged over each edge's carriers at 300 K", "program": "The DFT code and BoltzTraP2 26.3.1"}, "notes": ["A carrier's mass is the harmonic mean over directions.", "The distance to the next band is the least at one k-point, among the states within 0.1 eV of the edge.", "The masses are averaged over magnetic domains.", "The moments are held in their order, which a real crystal may have lost at 300 K. Another order, even of nearly the same energy, can halve or double a heavy mass.", "These masses can depend strongly on the U, and with the same U two codes differed by a quarter in one of our tests. Real carriers in such a crystal may hop as small polarons, which are left out.", "The remaining notes are on the crystal's structure and ground state.", "In our tests on oxides of divalent Mn or Ni, the gap in r²SCAN with a U was mostly too narrow, by up to 1.8 eV.", "r²SCAN+U can choose the wrong magnetic order, or give one to a crystal that really has none."], "caution": "Some of these results are doubtful; see the notes after them.", "values": {"electron_mass_mₑ": 0.5, "electron_masses_by_direction_mₑ": {"in the ab plane": 0.55, "along c": 0.43}, "electron_density_of_states_mass_mₑ": 0.5, "effective_density_of_conduction_states_at_300_K_per_cm3": 8.8e+18, "distance_to_the_next_conduction_band_of_its_spin_eV": 1.15, "hole_mass_mₑ": 8.5, "hole_masses_by_direction_mₑ": {"in the ab plane": 33, "along c": 3.4}, "hole_density_of_states_mass_mₑ": 14, "effective_density_of_valence_states_at_300_K_per_cm3": 1.3e+21, "distance_to_the_next_valence_band_of_its_spin_eV": 0.0}, "structure": {"cell": {"a": 7.098, "c": 6.198}, "sites": [["Ca", "2a", 0, 0, 0], ["Mn", "2c", 0, 0.5, 0.25], ["Se", "2b", 0, 0, 0.5], ["Se", "2d", 0, 0.5, 0.75], ["O", "8i", 0.1825, 0, 0.6647], ["O", "8i", 0.3224, 0, 0.0802]], "relaxed_in": "r²SCAN+U (U = 1.7 eV on Mn)", "starting_structure": "a calculated one from the Alexandria database"}, "ground_state": {"method": "r²SCAN+U", "program": "dft", "energy_above_hull_meV_per_atom": 65, "magnetic_order": "antiferromagnetic"}, "notes_on_the_results": {"notes": ["The magnetic cell is twice as large as the crystal's primitive cell. That folds the bands, so the next band can be the same one, brought from another wavevector."], "on_the_method": {"known_error": "We have no test on magnets or on bands as narrow as its holes', whose masses depend strongly on the functional and the U, and whose real carriers often hop as small polarons."}}, "run_times": {"this_property": ["r²SCAN+U single point with band energies, 7 runs (24 atoms, 128 k-points, spin-polarised): from 26 s (bands at 25 k-points) to 2.8 min (bands at 320 k-points) on 16 vCPUs (AMD EPYC), summing to 8.7 min.", "BoltzTraP2, band interpolation and Boltzmann transport (24 atoms, 18 bands, 283 irreducible k-points): 19 s on 4 vCPUs (AMD EPYC).", "Together these used 2.3 vCPU-hours."]}}